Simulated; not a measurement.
{"material": "amorphous La₁O₀.₉₁N₀.₃₉ on SiGe", "family": "amorphous insulators on silicon, germanium and other cubic channels", "design": {"channel": "SiGe", "host": "La", "guest": null, "share": 0.4, "nitrogen": 0.3}, "what": "one periodic stack of partly crystallised La₁O₀.₉₁N₀.₃₉ and SiGe(001), with two interfaces", "formula": "La47Ge44N23O52Si44", "method": "A stack is periodic, with two abrupt interfaces on SiGe(001), and has no native oxide, interlayer, hydrogen or fixed charge. The insulator has just enough extra anions to take the electrons of the faces' cut bonds. The channel is an unstrained, ordered cell of eight atoms, and not a random alloy. The insulator was melted and quenched between the faces by the learned potential PET-MAD, with every mass set to 25 u, under restraints that keep the channel whole, its back bonds free of anions, the anions apart and the film unpolarised. Then r²SCAN relaxed it for up to about eight steps at one k-point, with the channel's inner planes held, and lined up the two sides by the potentials at their atoms. The insulator's edges are medians over 6 cells of the glass alone, which PET-MAD quenched and r²SCAN relaxed. They are from PBE0 with 1/ε∞ of exact exchange, in one snapshot of PET-MAD's zero-point and 300 K vibrations. The channel's edges are HSE06's at r²SCAN's lattice, with the valence edge raised as spin–orbit coupling raises r²SCAN's. The code is our DFT code, but for the channel's lattice and spin–orbit shift and the glass's ε∞, which are VASP's.", "check_against_measurements": {"summary": "This method failed its check, against internal photoemission from one group on 12 channels and photoemission from seven groups on silicon. Between channels, a change in the insulator's conduction edge over the channel's valence edge was 0.68 eV off (root mean square), where 0.5 was allowed and predicting no change gives 0.70. A change of insulator was 0.69 eV off for electrons, against 0.64, and 0.87 for holes, against 0.92. Without silica, both were about twice as far off as predicting no change. Against internal photoemission, the conduction edges of insulators other than silica lay 0.5 eV too low on silicon, on average, and 0.5 eV too high on germanium. Barriers for holes were 0.7 eV too high on average, and Al₂O₃'s and HfO₂'s on silicon 0.9 to 2.3 eV too high. Nine of the alloy channels weren't compared, SiGe among them. The channel's gap, which the barrier for electrons subtracts, is unchecked, as are the density, the permittivity and the bonds.", "properties": {}}, "caveats": ["The potential feels no long-range field, and it sets where the ions near the interface end up, and so the interface's dipole. Melting eight pairs again in r²SCAN moved their mean barriers by up to 0.7 eV, and the standard errors leave that out.", "A stack has a gap if r²SCAN gives it over 0.3 eV at its one k-point. The others are averaged in, and the mean is unsound if they are the majority.", "By our own rule, a cell is partly crystallised if its cations' strongest Bragg peak is over half a perfect crystal's. Glassy ones have 0.15 to 0.4 of it, and some lie between.", "The hybrid's gaps of these glasses can miss those of real films by about 2 eV either way. Silica's is 9.9 eV against a measured 8.9 (Afanas'ev and Stesmans, 2000)."], "this_stack": {"electron_barrier_ev": null, "hole_barrier_ev": null, "r2scan_gap_at_one_k_point_ev": 0.118}, "mean_of_all_stacks": {"electron_barrier_ev": null, "hole_barrier_ev": null, "percent_with_a_gap": 40.0}, "partly_crystallised": true, "strongest_bragg_peak_of_the_cations": 0.554, "mean_atom_of_the_channel_faces": {"bonds_to_insulator_anions": 1.688, "bonds_to_insulator_cations": 0.0, "bonds_along_the_face": 0.125, "share_with_under_four_bonds": 0.188}, "largest_force_left_ev_angstrom": 0.32, "quench_ps": 13.8, "structure_from_learned_potential": {"lattice_angstrom": [[11.106, 0.0, 0.0], [0.0, 11.106, 0.0], [0.0, 0.0, 33.547]], "sites_fractional": [["Si", 0.0203, 0.028, 0.4104], ["Ge", 0.2291, 0.2431, 0.4199], ["Si", 0.9807, 0.4689, 0.4163], ["Ge", 0.2788, 0.768, 0.4102], ["Si", 0.483, 0.974, 0.4174], ["Ge", 0.7554, 0.2556, 0.4161], ["Si", 0.5186, 0.5171, 0.4142], ["Ge", 0.721, 0.732, 0.422], ["Si", 0.1204, 0.3698, 0.3728], ["Ge", 0.3766, 0.1276, 0.3771], ["Si", 0.127, 0.8806, 0.3717], ["Ge", 0.3855, 0.6223, 0.3699], ["Si", 0.626, 0.376, 0.3731], ["Ge", 0.8786, 0.1341, 0.3698], ["Si", 0.6231, 0.8732, 0.3744], ["Ge", 0.8774, 0.6258, 0.3771], ["Si", 0.0043, 0.2524, 0.3292], ["Ge", 0.2524, 0.0056, 0.3315], ["Si", 0.0033, 0.7492, 0.3331], ["Ge", 0.2453, 0.4999, 0.332], ["Si", 0.5025, 0.2487, 0.3333], ["Ge", 0.7469, 0.0003, 0.3323], ["Si", 0.5064, 0.7521, 0.3305], ["Ge", 0.7497, 0.5034, 0.3322], ["Si", 0.1223, 0.125, 0.2897], ["Ge", 0.3778, 0.375, 0.2897], ["Si", 0.1223, 0.625, 0.2897], ["Ge", 0.3778, 0.875, 0.2897], ["Si", 0.6223, 0.125, 0.2897], ["Ge", 0.8778, 0.375, 0.2897], ["Si", 0.6223, 0.625, 0.2897], ["Ge", 0.8778, 0.875, 0.2897], ["Si", 0.0027, 0.0, 0.2483], ["Ge", 0.2472, 0.25, 0.2483], ["Si", 0.0027, 0.5, 0.2483], ["Ge", 0.2472, 0.75, 0.2483], ["Si", 0.5027, 0.0, 0.2483], ["Ge", 0.7472, 0.25, 0.2483], ["Si", 0.5027, 0.5, 0.2483], ["Ge", 0.7472, 0.75, 0.2483], ["Si", 0.1223, 0.375, 0.2069], ["Ge", 0.3778, 0.125, 0.2069], ["Si", 0.1223, 0.875, 0.2069], ["Ge", 0.3778, 0.625, 0.2069], ["Si", 0.6223, 0.375, 0.2069], ["Ge", 0.8778, 0.125, 0.2069], ["Si", 0.6223, 0.875, 0.2069], ["Ge", 0.8778, 0.625, 0.2069], ["Si", 0.0027, 0.25, 0.1655], ["Ge", 0.2472, 0.0, 0.1655], ["Si", 0.0027, 0.75, 0.1655], ["Ge", 0.2472, 0.5, 0.1655], ["Si", 0.5027, 0.25, 0.1655], ["Ge", 0.7472, 0.0, 0.1655], ["Si", 0.5027, 0.75, 0.1655], ["Ge", 0.7472, 0.5, 0.1655], ["Si", 0.1223, 0.125, 0.1241], ["Ge", 0.3778, 0.375, 0.1241], ["Si", 0.1223, 0.625, 0.1241], ["Ge", 0.3778, 0.875, 0.1241], ["Si", 0.6223, 0.125, 0.1241], ["Ge", 0.8778, 0.375, 0.1241], ["Si", 0.6223, 0.625, 0.1241], ["Ge", 0.8778, 0.875, 0.1241], ["Si", 0.0008, 0.0061, 0.0824], ["Ge", 0.2426, 0.2496, 0.0809], ["Si", 0.0058, 0.5021, 0.0816], ["Ge", 0.251, 0.7456, 0.0804], ["Si", 0.5084, 0.9943, 0.0805], ["Ge", 0.746, 0.2452, 0.0818], ["Si", 0.5049, 0.4987, 0.0829], ["Ge", 0.7499, 0.7458, 0.0825], ["Si", 0.1171, 0.3779, 0.0375], ["Ge", 0.3784, 0.1221, 0.0409], ["Si", 0.1136, 0.8728, 0.0422], ["Ge", 0.3926, 0.6233, 0.0385], ["Si", 0.6179, 0.3688, 0.0413], ["Ge", 0.8767, 0.1261, 0.0378], ["Si", 0.6315, 0.8638, 0.0375], ["Ge", 0.8846, 0.6285, 0.0396], ["Si", 0.9634, 0.2855, 0.9945], ["Ge", 0.2441, 0.9926, 0.0021], ["Si", 0.9744, 0.7858, 0.9966], ["Ge", 0.2791, 0.4779, 0.9983], ["Si", 0.4793, 0.262, 0.9977], ["Ge", 0.803, 0.9432, 0.9999], ["Si", 0.5463, 0.71, 0.9933], ["Ge", 0.7522, 0.4931, 0.0023], ["N", 0.611, 0.6164, 0.4376], ["La", 0.6453, 0.9359, 0.6458], ["N", 0.0194, 0.7645, 0.9493], ["O", 0.6052, 0.2938, 0.7249], ["O", 0.6716, 0.7515, 0.6151], ["O", 0.9076, 0.9044, 0.6051], ["O", 0.6123, 0.0878, 0.8803], ["O", 0.8754, 0.3731, 0.4331], ["N", 0.3637, 0.1923, 0.7943], ["O", 0.8786, 0.1394, 0.5165], ["O", 0.9672, 0.2454, 0.6097], ["N", 0.7424, 0.8138, 0.8241], ["N", 0.7628, 0.7897, 0.4712], ["La", 0.7384, 0.2025, 0.9311], ["La", 0.9569, 0.0597, 0.6537], ["La", 0.7332, 0.7339, 0.9168], ["O", 0.8651, 0.5918, 0.6871], ["O", 0.1675, 0.1382, 0.5299], ["La", 0.0342, 0.5417, 0.561], ["O", 0.5692, 0.1062, 0.6116], ["N", 0.3801, 0.3599, 0.9765], ["La", 0.233, 0.2572, 0.9229], ["O", 0.8752, 0.1221, 0.8839], ["O", 0.7741, 0.9723, 0.9469], ["La", 0.493, 0.5006, 0.9223], ["La", 0.4046, 0.7553, 0.7117], ["La", 0.109, 0.897, 0.7417], ["La", 0.4949, 0.2562, 0.8493], ["La", 0.4604, 0.4405, 0.7538], ["N", 0.2303, 0.4462, 0.7483], ["O", 0.158, 0.4017, 0.5317], ["La", 0.9762, 0.7171, 0.8413], ["La", 0.0744, 0.9268, 0.5627], ["O", 0.3861, 0.8697, 0.871], ["La", 0.7869, 0.2132, 0.7408], ["O", 0.483, 0.7708, 0.9538], ["O", 0.3796, 0.3211, 0.602], ["La", 0.5358, 0.2733, 0.6572], ["O", 0.5661, 0.4213, 0.8108], ["La", 0.6647, 0.6097, 0.6627], ["N", 0.4617, 0.5181, 0.6764], ["La", 0.9979, 0.7557, 0.4652], ["O", 0.4361, 0.8798, 0.6441], ["La", 0.2445, 0.0262, 0.8391], ["O", 0.3648, 0.1314, 0.8873], ["O", 0.3598, 0.3907, 0.881], ["La", 0.4699, 0.9916, 0.923], ["La", 0.0129, 0.5289, 0.9307], ["N", 0.8587, 0.3848, 0.9735], ["La", 0.9033, 0.3936, 0.6567], ["N", 0.0628, 0.5048, 0.6291], ["La", 0.3596, 0.7496, 0.5946], ["La", 0.7137, 0.4601, 0.4915], ["O", 0.9325, 0.8849, 0.6988], ["La", 0.5087, 0.0767, 0.5487], ["O", 0.0286, 0.2089, 0.959], ["O", 0.0972, 0.3793, 0.8873], ["O", 0.0428, 0.5119, 0.4578], ["O", 0.0994, 0.8831, 0.8719], ["La", 0.1893, 0.2286, 0.7448], ["La", 0.9905, 0.2467, 0.8396], ["O", 0.4451, 0.4521, 0.45], ["O", 0.5454, 0.1787, 0.9636], ["La", 0.7364, 0.4807, 0.8465], ["La", 0.0245, 0.2632, 0.4929], ["O", 0.3815, 0.9068, 0.5369], ["La", 0.5163, 0.7632, 0.4965], ["O", 0.1159, 0.8957, 0.4954], ["O", 0.1125, 0.0706, 0.7], ["N", 0.999, 0.4934, 0.813], ["O", 0.9816, 0.7494, 0.7721], ["O", 0.0848, 0.1004, 0.7931], ["La", 0.4771, 0.0939, 0.7489], ["N", 0.8637, 0.6036, 0.8903], ["O", 0.2157, 0.6875, 0.4515], ["La", 0.7692, 0.7765, 0.5548], ["O", 0.9325, 0.9494, 0.4391], ["La", 0.0134, 0.7248, 0.6534], ["O", 0.1571, 0.7576, 0.5948], ["N", 0.2473, 0.9836, 0.9498], ["N", 0.386, 0.8671, 0.4359], ["O", 0.4712, 0.6538, 0.7696], ["La", 0.5118, 0.4627, 0.5715], ["La", 0.2061, 0.4773, 0.8368], ["La", 0.2636, 0.0148, 0.4819], ["O", 0.7996, 0.2351, 0.8106], ["O", 0.6911, 0.4168, 0.6236], ["N", 0.654, 0.9429, 0.5347], ["O", 0.3818, 0.6134, 0.5335], ["La", 0.0147, 0.0031, 0.9222], ["O", 0.9682, 0.3311, 0.7193], ["La", 0.7845, 0.2453, 0.569], ["O", 0.6387, 0.6112, 0.5326], ["La", 0.0244, 0.5351, 0.7478], ["La", 0.2391, 0.5029, 0.6749], ["N", 0.1769, 0.7038, 0.6959], ["La", 0.2938, 0.0286, 0.6655], ["La", 0.7515, 0.0283, 0.8346], ["O", 0.1538, 0.6348, 0.874], ["O", 0.5382, 0.0315, 0.4584], ["N", 0.6486, 0.6035, 0.9738], ["La", 0.183, 0.2552, 0.5881], ["O", 0.8846, 0.4047, 0.5329], ["N", 0.6181, 0.3231, 0.5336], ["La", 0.7834, 0.8264, 0.7497], ["O", 0.6313, 0.7948, 0.7006], ["O", 0.644, 0.3596, 0.8964], ["La", 0.2335, 0.7672, 0.9187], ["O", 0.2351, 0.5531, 0.9526], ["La", 0.7539, 0.0131, 0.4753], ["La", 0.5272, 0.7481, 0.8288], ["O", 0.1225, 0.1327, 0.8799], ["N", 0.3285, 0.9372, 0.7346], ["O", 0.9656, 0.7209, 0.5324], ["N", 0.1118, 0.1254, 0.4352], ["N", 0.5954, 0.623, 0.8776], ["O", 0.7673, 0.1333, 0.6714], ["N", 0.4325, 0.5904, 0.6452], ["La", 0.27, 0.508, 0.4815], ["O", 0.7057, 0.025, 0.763], ["O", 0.1536, 0.0563, 0.6128], ["N", 0.3695, 0.2006, 0.6959]]}, "structure_after_r2scan": {"lattice_angstrom": [[11.106, 0.0, 0.0], [0.0, 11.106, 0.0], [0.0, 0.0, 33.547]], "sites_fractional": [["Si", 0.0208, 0.026, 0.4115], ["Ge", 0.2311, 0.2434, 0.422], ["Si", 0.9805, 0.4688, 0.4168], ["Ge", 0.2783, 0.7651, 0.4111], ["Si", 0.4829, 0.9735, 0.4177], ["Ge", 0.7568, 0.2535, 0.4175], ["Si", 0.5183, 0.5139, 0.4148], ["Ge", 0.7206, 0.7308, 0.4235], ["Si", 0.1209, 0.3682, 0.373], ["Ge", 0.376, 0.1282, 0.3768], ["Si", 0.1268, 0.8784, 0.3719], ["Ge", 0.3831, 0.6186, 0.3698], ["Si", 0.6267, 0.3738, 0.3731], ["Ge", 0.8783, 0.1324, 0.37], ["Si", 0.6241, 0.8729, 0.3742], ["Ge", 0.8769, 0.6256, 0.3772], ["Si", 0.0035, 0.2517, 0.3299], ["Ge", 0.2527, 0.0044, 0.3321], ["Si", 0.0026, 0.749, 0.3332], ["Ge", 0.2436, 0.4977, 0.3317], ["Si", 0.5024, 0.2489, 0.3331], ["Ge", 0.7471, 0.9994, 0.3321], ["Si", 0.5052, 0.7507, 0.3314], ["Ge", 0.7485, 0.5024, 0.3327], ["Si", 0.1223, 0.125, 0.2897], ["Ge", 0.3778, 0.375, 0.2897], ["Si", 0.1223, 0.625, 0.2897], ["Ge", 0.3778, 0.875, 0.2897], ["Si", 0.6223, 0.125, 0.2897], ["Ge", 0.8778, 0.375, 0.2897], ["Si", 0.6223, 0.625, 0.2897], ["Ge", 0.8778, 0.875, 0.2897], ["Si", 0.0027, 0.0, 0.2483], ["Ge", 0.2472, 0.25, 0.2483], ["Si", 0.0027, 0.5, 0.2483], ["Ge", 0.2472, 0.75, 0.2483], ["Si", 0.5027, 0.0, 0.2483], ["Ge", 0.7472, 0.25, 0.2483], ["Si", 0.5027, 0.5, 0.2483], ["Ge", 0.7472, 0.75, 0.2483], ["Si", 0.1223, 0.375, 0.2069], ["Ge", 0.3778, 0.125, 0.2069], ["Si", 0.1223, 0.875, 0.2069], ["Ge", 0.3778, 0.625, 0.2069], ["Si", 0.6223, 0.375, 0.2069], ["Ge", 0.8778, 0.125, 0.2069], ["Si", 0.6223, 0.875, 0.2069], ["Ge", 0.8778, 0.625, 0.2069], ["Si", 0.0027, 0.25, 0.1655], ["Ge", 0.2472, 0.0, 0.1655], ["Si", 0.0027, 0.75, 0.1655], ["Ge", 0.2472, 0.5, 0.1655], ["Si", 0.5027, 0.25, 0.1655], ["Ge", 0.7472, 0.0, 0.1655], ["Si", 0.5027, 0.75, 0.1655], ["Ge", 0.7472, 0.5, 0.1655], ["Si", 0.1223, 0.125, 0.1241], ["Ge", 0.3778, 0.375, 0.1241], ["Si", 0.1223, 0.625, 0.1241], ["Ge", 0.3778, 0.875, 0.1241], ["Si", 0.6223, 0.125, 0.1241], ["Ge", 0.8778, 0.375, 0.1241], ["Si", 0.6223, 0.625, 0.1241], ["Ge", 0.8778, 0.875, 0.1241], ["Si", 0.0001, 0.0063, 0.0833], ["Ge", 0.2413, 0.2509, 0.0817], ["Si", 0.0047, 0.5029, 0.0823], ["Ge", 0.2514, 0.7464, 0.0813], ["Si", 0.5068, 0.9947, 0.0815], ["Ge", 0.7448, 0.2459, 0.0823], ["Si", 0.5035, 0.4991, 0.0833], ["Ge", 0.7492, 0.7468, 0.0833], ["Si", 0.115, 0.3783, 0.0383], ["Ge", 0.3774, 0.123, 0.0427], ["Si", 0.1107, 0.8705, 0.0438], ["Ge", 0.3912, 0.6251, 0.0392], ["Si", 0.6149, 0.3677, 0.042], ["Ge", 0.8763, 0.1271, 0.039], ["Si", 0.6292, 0.865, 0.0388], ["Ge", 0.8824, 0.6284, 0.0406], ["Si", 0.961, 0.2858, 0.9966], ["Ge", 0.2414, 0.9925, 0.0041], ["Si", 0.97, 0.7876, 0.9982], ["Ge", 0.2762, 0.4798, 0.9999], ["Si", 0.4739, 0.2613, 0.9993], ["Ge", 0.801, 0.9445, 0.0025], ["Si", 0.5454, 0.7124, 0.9952], ["Ge", 0.7489, 0.4928, 0.0042], ["N", 0.6096, 0.6161, 0.4367], ["La", 0.6488, 0.9333, 0.6448], ["N", 0.0129, 0.766, 0.9507], ["O", 0.6126, 0.3181, 0.7231], ["O", 0.6982, 0.7484, 0.6169], ["O", 0.9058, 0.9235, 0.6092], ["O", 0.6064, 0.0844, 0.882], ["O", 0.8775, 0.3718, 0.433], ["N", 0.3676, 0.2133, 0.7916], ["O", 0.8935, 0.1205, 0.518], ["O", 0.9617, 0.2445, 0.6097], ["N", 0.738, 0.8153, 0.8268], ["N", 0.7594, 0.7888, 0.4728], ["La", 0.7317, 0.2025, 0.9337], ["La", 0.9557, 0.0699, 0.6578], ["La", 0.7314, 0.734, 0.9178], ["O", 0.8583, 0.5913, 0.6885], ["O", 0.1739, 0.1348, 0.5303], ["La", 0.0177, 0.5332, 0.5581], ["O", 0.546, 0.0914, 0.6135], ["N", 0.3736, 0.3588, 0.9788], ["La", 0.2293, 0.255, 0.925], ["O", 0.8663, 0.1254, 0.8867], ["O", 0.7738, 0.9759, 0.9499], ["La", 0.4884, 0.5012, 0.9257], ["La", 0.4068, 0.7568, 0.7167], ["La", 0.1084, 0.881, 0.7393], ["La", 0.4886, 0.2569, 0.8514], ["La", 0.4513, 0.4306, 0.7561], ["N", 0.2207, 0.4457, 0.7406], ["O", 0.1544, 0.3976, 0.5313], ["La", 0.9692, 0.7145, 0.8424], ["La", 0.0617, 0.947, 0.5623], ["O", 0.376, 0.8644, 0.8731], ["La", 0.7806, 0.2213, 0.7437], ["O", 0.4819, 0.7742, 0.9562], ["O", 0.3805, 0.3205, 0.6028], ["La", 0.547, 0.2573, 0.6573], ["O", 0.5551, 0.4244, 0.8133], ["La", 0.6644, 0.6097, 0.6645], ["N", 0.4498, 0.5406, 0.6775], ["La", 0.9988, 0.7548, 0.4668], ["O", 0.4336, 0.8562, 0.6443], ["La", 0.2304, 0.0248, 0.841], ["O", 0.3562, 0.1284, 0.8868], ["O", 0.3552, 0.3906, 0.884], ["La", 0.4634, 0.9902, 0.9236], ["La", 0.0088, 0.5303, 0.9332], ["N", 0.8553, 0.3836, 0.9761], ["La", 0.8924, 0.3959, 0.6545], ["N", 0.0466, 0.516, 0.6264], ["La", 0.3435, 0.7558, 0.5897], ["La", 0.7052, 0.4433, 0.4912], ["O", 0.9243, 0.8881, 0.6993], ["La", 0.5056, 0.0799, 0.5478], ["O", 0.0257, 0.2089, 0.9612], ["O", 0.0943, 0.3818, 0.8908], ["O", 0.0415, 0.5152, 0.4582], ["O", 0.0869, 0.885, 0.8718], ["La", 0.1886, 0.2273, 0.7445], ["La", 0.9833, 0.2547, 0.8424], ["O", 0.4511, 0.4507, 0.4525], ["O", 0.5369, 0.1766, 0.9651], ["La", 0.7282, 0.4776, 0.8489], ["La", 0.0256, 0.2557, 0.4925], ["O", 0.3868, 0.8943, 0.5352], ["La", 0.5038, 0.7448, 0.4944], ["O", 0.1179, 0.8916, 0.497], ["O", 0.1186, 0.0629, 0.7008], ["N", 0.0028, 0.4805, 0.8129], ["O", 0.976, 0.7435, 0.7728], ["O", 0.0824, 0.1245, 0.7964], ["La", 0.4747, 0.0871, 0.7516], ["N", 0.8585, 0.5982, 0.892], ["O", 0.2217, 0.6866, 0.4537], ["La", 0.7612, 0.7753, 0.5518], ["O", 0.9342, 0.9486, 0.4406], ["La", 0.9938, 0.736, 0.6497], ["O", 0.1496, 0.7821, 0.5952], ["N", 0.2422, 0.9852, 0.9519], ["N", 0.3879, 0.8646, 0.4348], ["O", 0.4645, 0.6477, 0.7716], ["La", 0.5148, 0.4555, 0.5728], ["La", 0.203, 0.4763, 0.8399], ["La", 0.2648, 0.0081, 0.4816], ["O", 0.7873, 0.2429, 0.8128], ["O", 0.68, 0.4189, 0.6259], ["N", 0.6663, 0.9636, 0.5393], ["O", 0.3774, 0.6091, 0.5329], ["La", 0.0055, 0.0038, 0.924], ["O", 0.9569, 0.3201, 0.7151], ["La", 0.7867, 0.2196, 0.5673], ["O", 0.6359, 0.602, 0.5318], ["La", 0.0151, 0.5271, 0.7482], ["La", 0.2217, 0.5196, 0.673], ["N", 0.1671, 0.7205, 0.6923], ["La", 0.2972, 0.0177, 0.6641], ["La", 0.7485, 0.0307, 0.8365], ["O", 0.1462, 0.6354, 0.8755], ["O", 0.5364, 0.0312, 0.4588], ["N", 0.6463, 0.6057, 0.9766], ["La", 0.1853, 0.2578, 0.5881], ["O", 0.8791, 0.3871, 0.5306], ["N", 0.6166, 0.3067, 0.5356], ["La", 0.7799, 0.8288, 0.751], ["O", 0.6279, 0.7957, 0.7023], ["O", 0.6369, 0.36, 0.8992], ["La", 0.227, 0.7669, 0.9201], ["O", 0.2341, 0.5584, 0.9548], ["La", 0.7509, 0.0101, 0.4757], ["La", 0.5216, 0.7445, 0.8312], ["O", 0.1142, 0.1337, 0.8822], ["N", 0.3309, 0.9292, 0.7418], ["O", 0.957, 0.721, 0.5337], ["N", 0.1138, 0.1233, 0.4356], ["N", 0.5879, 0.6238, 0.8804], ["O", 0.7468, 0.132, 0.6703], ["N", 0.4333, 0.5728, 0.6422], ["La", 0.2677, 0.5002, 0.4811], ["O", 0.7084, 0.0272, 0.7645], ["O", 0.155, 0.0653, 0.6141], ["N", 0.3838, 0.1781, 0.6963]]}, "definitions": "The barrier for holes is the channel's valence edge less the insulator's, and that for electrons is the insulator's conduction edge less the channel's. By our own rule, the glass's valence edge passes over one filled level for every 20 anions, which in oxides usually puts it 0.2 to 0.7 eV under the highest, and with nitrogen can put it further. Its conduction edge passes over up to as many empty levels that are spread over fewer than ten atoms.", "notes_on_the_results": {"why_null": "Most of this design's stacks have no gap, so charge can cross their interfaces and pin the line-up. The mean barriers are left null, as are those of each stack with no gap."}, "run_times": ["r²SCAN and HSE06 on the channel's crystal in our DFT code (8 atoms): 40 s on 16 vCPUs (AMD EPYC).", "melt, quench and vibrations of the glass with PET-MAD, 6 runs (92 atoms): 809 to 1,671 s each on 4 vCPUs (AMD EPYC, Intel Xeon).", "r²SCAN relaxation of the glass in our DFT code, 6 runs (92 atoms): 412 to 1,314 s each on 16 vCPUs (AMD EPYC).", "levels of the glass in our DFT code, once with HSE06 and twice with dielectric-dependent PBE0, 6 runs (92 atoms): 327 to 481 s each on 16 vCPUs (AMD EPYC).", "melt and quench of the insulator on the channel with PET-MAD, 10 runs (210 atoms): 487 to 1,163 s each on 16 vCPUs (AMD EPYC, Intel Xeon).", "r²SCAN relaxation of the stack in our DFT code, 10 runs (210 atoms): 398 to 913 s each on 16 vCPUs (AMD EPYC, Intel Xeon)."]}